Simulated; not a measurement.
{"material": "YB₁₂ on α-Ga₂O₃(0001)", "family": "contacts to zinc oxide and gallium oxide", "design": {"semiconductor": "alpha-Ga2O3", "face": "(0001)", "contact": "YB12"}, "name": "YB₁₂ on α-Ga₂O₃(0001)", "semiconductor": "alpha-Ga2O3", "semiconductor_face": "(0001)", "contact": "YB12", "contact_structure": "relaxed from COD 2310102", "contact_space_group": "Fm-3m", "spin": "none, so any magnetic order is left out", "terminating_element": null, "segregated_element": null, "method": "Periodic cells of alternating semiconductor and contact, each with two interfaces and its own orientation of the contact, which takes the strain. The learned potential PET-MAD chose each cell's endings and arrangement. Our DFT code then relaxed all but the semiconductor's middle in r²SCAN (PAW, 480 eV). A barrier joins r²SCAN's Fermi level to the bulk's HSE06 band edges through the electrostatic potential in that middle, with spin–orbit coupling in the valence edge. It and the interface energy are means of the cell's two interfaces. The interface energy is against the bulk semiconductor and the strained contact, whose strain energy is the learned potential's, at the chemical potentials given, which are in the middle of any range that is left free, and against the pure element for any added atoms. That with no reservoir has each cell at the potentials that favour it least, of those that the two crystals allow. A relaxation has settled once its forces are under 0.12 eV/Å and the next step promises under 0.03 eV, or once they are under 0.35 eV/Å and two steps have gained under 0.03 eV.", "check_against_measurements": {"summary": "This method failed its comparison with measurements on such contacts. Against published electron barriers of 28 contacts on ZnO and β-Ga₂O₃, it was 0.57 eV off (root mean square), and 0.28 eV too low on average. The difference between two contacts was 0.75 eV off, which is worse than the 0.25 eV of predicting none, as it makes barriers vary with the metal far more than measured ones do. Compounds and interface energies are unchecked. That comparison came before the search was made to favour stoichiometric faces, and a rerun of most of its cases was still worse than predicting none. The calculated gaps of ZnO and β-Ga₂O₃ are only 2.50 and 4.19 eV, against a measured 3.35 (as quoted in Allen's thesis, University of Canterbury, 2008) and 4.88 (as quoted by Mock et al., Physical Review B 96, 245205, 2017), so hole barriers are probably too low. So these values are this method's, and aren't known to be a real contact's.", "properties": {}}, "notes": ["every interface is clean and at 0 K; the search lets the outer 3 to 4 Å of each crystal mix, which for a reactive metal can take up most or all of the contact, as that may be only 11 Å thick", "the search is short and can miss the lowest arrangement, and the barriers have no image lowering or band bending", "the k-mesh is shifted to leave out the zone's centre, so states at a band's very edge aren't sampled; a negative barrier means that the Fermi level lies in the band, and its size is rough", "VASP supplied the band edges' small steps from the k-mesh to the true extrema, and the spin–orbit shift", "in choosing the cells, any more or less O than a stoichiometric face has was priced at whichever end of the semiconductor's range of chemical potentials favours it least"], "caution": "Some of these results are doubtful; see the notes after them.", "electron_barrier_eV": 0.72, "hole_barrier_eV": 3.9, "hse06_band_gap_eV": 4.62, "interface_energy_J_per_m2": -0.53, "interface_energy_with_no_reservoir_J_per_m2": 1.09, "values_are": "means over the cells", "cells_without_a_result": 0, "barrier_standard_error_eV": 0.73, "barrier_standard_error_is": "from the difference between a cell's two interfaces", "chemical_potentials_against_the_elements_eV": {"Ga": -2.59, "O": -1.72, "Y": -1.74, "B": -0.14}, "cells": [{"contact_face": "(111)", "contact_strains_percent": [-5.9, -5.9], "area_angstrom2": 43.0, "formula": "B72Ga40O62Y8", "electron_barrier_eV": 1.05, "hole_barrier_eV": 3.57, "interface_energy_J_per_m2": -0.35, "k_mesh": [6, 4, 1], "largest_force_eV_per_angstrom": 0.064, "relaxation_settled": true, "thickest_mixed_layer_angstrom": 0.5, "contact_atoms": 80, "contact_atoms_over_3.6_angstrom_from_the_semiconductors": 48, "structure_from_the_learned_potential": {"lattice_angstrom": [[4.984, 0.0, 0.0], [0.0, 8.633, 0.0], [-2.454, -3.496, 38.026]], "species": ["B", "B", "B", "B", "B", "B", "B", "B", "B", "B", "B", "B", "B", "B", "B", "B", "B", "B", "O", "Y", "Y", "Ga", "Ga", "O", "O", "O", "O", "O", "O", "Ga", "Ga", "Ga", "Ga", "O", "O", "O", "O", "O", "O", "Ga", "Ga", "Ga", "Ga", "O", "O", "O", "O", "O", "O", "Ga", "Ga", "Ga", "Ga", "O", "O", "O", "O", "O", "O", "Ga", "Ga", "Ga", "Ga", "O", "O", "O", "O", "O", "O", "Ga", "Ga", "Ga", "Ga", "O", "O", "O", "O", "O", "O", "Ga", "Ga", "Ga", "Ga", "O", "O", "O", "O", "O", "O", "Ga", "Ga", "Ga", "Ga", "O", "O", "O", "O", "O", "O", "Ga", "Ga", "Ga", "Ga", "O", "O", "O", "O", "O", "O", "Ga", "Ga", "Ga", "Ga", "O", "O", "O", "O", "O", "O", "Ga", "Ga", "Y", "Y", "O", "B", "B", "B", "B", "B", "B", "B", "B", "B", "B", "B", "B", "B", "B", "B", "B", "B", "B", "B", "B", "B", "B", "B", "B", "Y", "Y", "B", "B", "B", "B", "B", "B", "B", "B", "B", "B", "B", "B", "B", "B", "B", "B", "B", "B", "B", "B", "B", "B", "B", "B", "Y", "Y", "B", "B", "B", "B", "B", "B"], "cartesian_positions_angstrom": [[4.857, 0.936, -13.889], [0.707, 8.086, -13.872], [3.236, 3.796, -13.816], [2.373, 5.271, -13.811], [3.291, 0.915, -13.262], [2.436, 2.378, -13.261], [0.743, 5.267, -13.219], [4.873, 6.753, -13.209], [0.783, 2.258, -13.174], [2.305, 8.212, -13.159], [4.856, 3.839, -13.145], [3.21, 6.654, -13.14], [4.829, 0.98, -12.214], [3.379, 3.463, -12.178], [0.738, 8.054, -12.192], [2.162, 5.553, -12.17], [4.838, 2.67, -11.714], [2.203, 7.211, -11.704], [2.78, 4.512, -11.35], [2.398, 1.319, -10.877], [4.821, 5.687, -10.827], [0.042, 2.86, -9.633], [2.487, 7.222, -9.622], [4.018, 1.376, -9.054], [1.522, 5.715, -9.051], [4.253, 7.084, -9.018], [1.79, 2.763, -8.995], [1.667, 0.133, -8.985], [4.217, 4.417, -8.959], [2.493, 4.319, -8.116], [4.963, 8.63, -8.095], [2.488, 1.448, -7.607], [0.009, 5.748, -7.597], [3.251, 5.642, -6.771], [3.454, -0.001, -6.767], [0.76, 7.309, -6.76], [0.982, 4.314, -6.757], [0.753, 1.32, -6.756], [3.258, 2.994, -6.752], [0.0, 2.877, -5.894], [2.491, 7.192, -5.895], [4.985, 0.002, -5.291], [2.493, 4.313, -5.299], [1.739, 8.505, -4.507], [4.224, 1.567, -4.502], [1.512, 2.874, -4.504], [4.232, 4.192, -4.509], [1.734, 5.884, -4.507], [4.006, 7.192, -4.508], [2.492, 1.439, -3.657], [0.0, 5.755, -3.657], [0.0, 2.878, -3.064], [2.492, 7.194, -3.064], [0.757, 4.445, -2.24], [3.249, 2.75, -2.24], [0.979, 1.439, -2.24], [3.249, 0.128, -2.24], [0.757, 7.066, -2.24], [3.471, 5.755, -2.24], [2.492, 4.316, -1.417], [0.0, 0.0, -1.417], [2.492, 1.439, -0.823], [0.0, 5.755, -0.823], [4.228, 1.311, 0.0], [1.736, 3.006, 0.0], [4.005, 4.316, 0.0], [1.736, 5.627, 0.0], [4.228, 7.322, 0.0], [1.513, 8.633, 0.0], [0.0, 2.878, 0.823], [2.492, 7.194, 0.823], [2.492, 4.316, 1.417], [4.984, 8.633, 1.417], [3.249, 5.884, 2.24], [0.757, 4.188, 2.24], [3.471, 2.878, 2.24], [0.757, 1.567, 2.24], [3.249, 8.505, 2.24], [0.979, 7.194, 2.24], [0.0, 5.755, 3.064], [2.492, 1.439, 3.064], [0.0, 2.878, 3.657], [2.492, 7.194, 3.657], [1.733, 2.748, 4.502], [4.231, 4.443, 4.502], [1.515, 5.759, 4.503], [4.224, 7.063, 4.501], [1.74, 0.127, 4.502], [4.006, 1.444, 4.502], [2.493, 4.316, 5.294], [4.984, 8.633, 5.29], [0.0, 5.754, 5.896], [2.492, 1.442, 5.897], [0.753, 7.322, 6.743], [3.472, 8.636, 6.744], [0.978, 4.32, 6.75], [3.248, 3.006, 6.752], [3.254, 5.627, 6.751], [0.761, 1.311, 6.752], [2.491, 7.195, 7.525], [0.002, 2.879, 7.541], [4.982, 0.003, 8.126], [2.493, 4.318, 8.132], [1.734, 8.511, 8.99], [1.734, 5.873, 8.995], [4.219, 1.561, 9.0], [1.521, 2.888, 9.007], [4.024, 7.202, 9.006], [4.219, 4.197, 9.019], [2.49, 1.441, 9.827], [0.009, 5.754, 9.849], [2.491, 7.202, 10.324], [4.978, 2.891, 10.362], [0.94, 1.44, 11.189], [3.454, 5.816, 11.238], [0.806, 7.037, 11.24], [3.274, 2.727, 11.264], [0.735, 4.415, 11.29], [3.196, 0.096, 11.284], [4.977, 8.6, 11.839], [2.524, 4.326, 11.878], [2.321, 1.47, 13.07], [4.874, 5.862, 13.116], [0.331, 2.745, 13.588], [4.731, 0.039, 13.931], [2.38, 4.576, 13.954], [4.69, 1.698, 14.393], [3.265, 7.822, 14.434], [2.368, 6.264, 14.446], [0.921, 3.786, 14.421], [0.752, 0.596, 15.366], [2.398, 3.41, 15.382], [4.832, 7.672, 15.388], [3.306, 4.989, 15.41], [3.266, 1.983, 15.447], [2.418, 0.493, 15.449], [0.829, 6.336, 15.495], [4.961, 4.871, 15.504], [4.894, 1.974, 16.044], [0.778, 3.449, 16.058], [2.396, 6.315, 16.123], [3.24, 7.796, 16.115], [1.885, 3.765, 17.243], [4.378, 8.082, 17.261], [0.941, 5.282, 17.017], [3.4, 0.936, 16.99], [2.706, 5.186, 17.278], [0.211, 0.87, 17.24], [1.798, 7.628, 18.087], [4.296, 3.304, 18.048], [4.342, 7.172, 18.69], [1.853, 2.852, 18.675], [0.198, 5.698, 18.565], [2.678, 1.374, 18.555], [3.48, 5.663, 18.713], [0.972, 1.356, 18.7], [3.409, 7.646, 20.069], [0.915, 3.323, 20.061], [0.102, 4.732, 20.033], [2.595, 0.418, 20.046], [0.102, 7.649, 20.234], [2.594, 3.33, 20.221], [3.409, 4.734, 20.197], [0.916, 0.423, 20.204], [2.579, 6.189, 20.132], [0.078, 1.872, 20.131], [0.956, 6.189, 20.134], [3.441, 1.873, 20.134], [4.342, 5.209, 21.576], [1.854, 0.896, 21.589], [3.478, 6.715, 21.55], [0.97, 2.389, 21.561], [0.196, 6.683, 21.699], [2.676, 2.374, 21.707], [4.296, 0.442, 22.221], [1.796, 4.751, 22.184], [1.886, 8.615, 23.022], [4.376, 4.296, 23.006], [2.703, 7.193, 22.979], [0.205, 2.871, 23.013], [0.942, 7.102, 23.248], [3.398, 2.812, 23.27]]}, "structure_relaxed_in_r2scan": {"lattice_angstrom": [[4.984, 0.0, 0.0], [0.0, 8.633, 0.0], [-2.427, -3.448, 37.999]], "species": ["B", "B", "B", "B", "B", "B", "B", "B", "B", "B", "B", "B", "B", "B", "B", "B", "B", "B", "O", "Y", "Y", "Ga", "Ga", "O", "O", "O", "O", "O", "O", "Ga", "Ga", "Ga", "Ga", "O", "O", "O", "O", "O", "O", "Ga", "Ga", "Ga", "Ga", "O", "O", "O", "O", "O", "O", "Ga", "Ga", "Ga", "Ga", "O", "O", "O", "O", "O", "O", "Ga", "Ga", "Ga", "Ga", "O", "O", "O", "O", "O", "O", "Ga", "Ga", "Ga", "Ga", "O", "O", "O", "O", "O", "O", "Ga", "Ga", "Ga", "Ga", "O", "O", "O", "O", "O", "O", "Ga", "Ga", "Ga", "Ga", "O", "O", "O", "O", "O", "O", "Ga", "Ga", "Ga", "Ga", "O", "O", "O", "O", "O", "O", "Ga", "Ga", "Ga", "Ga", "O", "O", "O", "O", "O", "O", "Ga", "Ga", "Y", "Y", "O", "B", "B", "B", "B", "B", "B", "B", "B", "B", "B", "B", "B", "B", "B", "B", "B", "B", "B", "B", "B", "B", "B", "B", "B", "Y", "Y", "B", "B", "B", "B", "B", "B", "B", "B", "B", "B", "B", "B", "B", "B", "B", "B", "B", "B", "B", "B", "B", "B", "B", "B", "Y", "Y", "B", "B", "B", "B", "B", "B"], "cartesian_positions_angstrom": [[4.838, 0.91, -13.875], [0.677, 8.066, -13.858], [3.218, 3.786, -13.787], [2.373, 5.244, -13.783], [3.254, 0.882, -13.266], [2.394, 2.364, -13.25], [0.719, 5.226, -13.201], [4.84, 6.731, -13.215], [0.734, 2.235, -13.174], [2.268, 8.174, -13.169], [4.814, 3.81, -13.14], [3.166, 6.613, -13.124], [4.775, 0.957, -12.206], [3.336, 3.443, -12.143], [0.7, 8.026, -12.176], [2.121, 5.516, -12.149], [4.794, 2.646, -11.699], [2.156, 7.183, -11.691], [2.784, 4.512, -11.329], [2.397, 1.295, -10.894], [4.826, 5.716, -10.823], [0.04, 2.866, -9.626], [2.486, 7.217, -9.606], [4.015, 1.381, -9.021], [1.519, 5.722, -9.008], [4.249, 7.085, -8.965], [1.789, 2.763, -8.959], [1.668, 0.127, -8.946], [4.222, 4.418, -8.921], [2.496, 4.319, -8.115], [4.962, 8.636, -8.085], [2.489, 1.451, -7.616], [0.009, 5.75, -7.595], [3.253, 5.64, -6.734], [3.454, 0.01, -6.731], [0.755, 7.309, -6.719], [0.982, 4.323, -6.722], [0.757, 1.318, -6.723], [3.256, 2.992, -6.716], [0.002, 2.88, -5.895], [2.491, 7.195, -5.894], [4.985, 0.003, -5.294], [2.493, 4.314, -5.304], [1.735, 8.505, -4.48], [4.229, 1.566, -4.475], [1.512, 2.878, -4.48], [4.228, 4.191, -4.482], [1.739, 5.883, -4.479], [4.004, 7.196, -4.483], [2.492, 1.439, -3.657], [0.0, 5.755, -3.657], [0.0, 2.878, -3.064], [2.492, 7.194, -3.064], [0.757, 4.445, -2.24], [3.249, 2.75, -2.24], [0.979, 1.439, -2.24], [3.249, 0.128, -2.24], [0.757, 7.066, -2.24], [3.471, 5.755, -2.24], [2.492, 4.316, -1.417], [0.0, 0.0, -1.417], [2.492, 1.439, -0.823], [0.0, 5.755, -0.823], [4.228, 1.311, 0.0], [1.736, 3.006, 0.0], [4.005, 4.316, 0.0], [1.736, 5.627, 0.0], [4.228, 7.322, 0.0], [1.513, 8.633, 0.0], [0.0, 2.878, 0.823], [2.492, 7.194, 0.823], [2.492, 4.316, 1.417], [4.984, 8.633, 1.417], [3.249, 5.884, 2.24], [0.757, 4.188, 2.24], [3.471, 2.878, 2.24], [0.757, 1.567, 2.24], [3.249, 8.505, 2.24], [0.979, 7.194, 2.24], [0.0, 5.755, 3.064], [2.492, 1.439, 3.064], [0.0, 2.878, 3.657], [2.492, 7.194, 3.657], [1.737, 2.745, 4.484], [4.231, 4.443, 4.481], [1.516, 5.752, 4.482], [4.229, 7.061, 4.48], [1.739, 0.129, 4.48], [4.008, 1.438, 4.481], [2.496, 4.312, 5.303], [4.988, 8.629, 5.299], [0.009, 5.748, 5.9], [2.5, 1.436, 5.903], [0.765, 7.318, 6.715], [3.48, 8.623, 6.714], [0.984, 4.306, 6.722], [3.259, 3.005, 6.727], [3.259, 5.619, 6.722], [0.765, 1.307, 6.723], [2.501, 7.186, 7.529], [0.01, 2.869, 7.554], [4.995, -0.008, 8.132], [2.504, 4.308, 8.139], [1.754, 8.503, 8.953], [1.739, 5.865, 8.959], [4.226, 1.549, 8.965], [1.529, 2.875, 8.975], [4.034, 7.185, 8.968], [4.235, 4.189, 8.991], [2.503, 1.433, 9.833], [0.023, 5.741, 9.865], [2.506, 7.184, 10.316], [4.992, 2.883, 10.372], [0.952, 1.422, 11.145], [3.467, 5.799, 11.2], [0.817, 7.028, 11.198], [3.282, 2.706, 11.226], [0.757, 4.411, 11.261], [3.214, 0.079, 11.244], [4.991, 8.593, 11.829], [2.544, 4.308, 11.889], [2.335, 1.396, 13.067], [4.886, 5.869, 13.138], [0.368, 2.738, 13.57], [4.712, 0.051, 13.923], [2.364, 4.597, 13.955], [4.673, 1.723, 14.367], [3.258, 7.843, 14.432], [2.343, 6.283, 14.445], [0.909, 3.791, 14.406], [0.735, 0.616, 15.36], [2.381, 3.425, 15.389], [4.816, 7.693, 15.405], [3.289, 4.998, 15.427], [3.267, 2.006, 15.431], [2.409, 0.5, 15.459], [0.818, 6.35, 15.508], [4.948, 4.864, 15.507], [4.915, 1.983, 16.015], [0.788, 3.433, 16.037], [2.399, 6.327, 16.119], [3.23, 7.798, 16.108], [1.855, 3.795, 17.248], [4.349, 8.109, 17.271], [0.937, 5.311, 17.001], [3.381, 0.956, 16.963], [2.69, 5.203, 17.278], [0.177, 0.898, 17.248], [1.76, 7.662, 17.995], [4.268, 3.325, 17.95], [4.327, 7.188, 18.693], [1.847, 2.87, 18.674], [0.189, 5.728, 18.563], [2.659, 1.398, 18.552], [3.47, 5.663, 18.722], [0.953, 1.373, 18.707], [3.336, 7.66, 20.032], [0.841, 3.333, 20.015], [0.027, 4.742, 19.974], [2.519, 0.429, 19.991], [0.029, 7.676, 20.267], [2.517, 3.358, 20.253], [3.335, 4.759, 20.213], [0.842, 0.453, 20.224], [2.529, 6.21, 20.122], [0.017, 1.893, 20.118], [0.907, 6.208, 20.124], [3.385, 1.894, 20.12], [4.333, 5.231, 21.552], [1.85, 0.916, 21.57], [3.469, 6.752, 21.52], [0.953, 2.41, 21.527], [0.189, 6.696, 21.683], [2.659, 2.39, 21.689], [4.272, 0.459, 22.29], [1.762, 4.758, 22.254], [1.865, 8.625, 23.0], [4.356, 4.306, 22.976], [2.693, 7.212, 22.961], [0.175, 2.879, 22.982], [0.935, 7.12, 23.247], [3.379, 2.837, 23.275]]}}, {"contact_face": "(111)", "contact_strains_percent": [-5.9, -5.9], "area_angstrom2": 43.0, "formula": "B71Ga38O61Y8", "electron_barrier_eV": 0.39, "hole_barrier_eV": 4.24, "interface_energy_J_per_m2": -0.71, "rough_electron_barriers_at_the_semiconductors_upper_and_lower_faces_from_the_field_in_its_middle_eV": [-1.06, 1.84], "k_mesh": [6, 4, 1], "largest_force_eV_per_angstrom": 0.065, "relaxation_settled": true, "thickest_mixed_layer_angstrom": 1.2, "contact_atoms": 79, "contact_atoms_over_3.6_angstrom_from_the_semiconductors": 56, "structure_from_the_learned_potential": {"lattice_angstrom": [[4.984, 0.0, 0.0], [0.0, 8.633, 0.0], [2.265, -3.019, 37.602]], "species": ["B", "B", "B", "B", "B", "B", "B", "B", "B", "B", "B", "B", "B", "B", "B", "B", "B", "B", "Y", "Y", "Ga", "Ga", "O", "O", "O", "O", "O", "O", "Ga", "Ga", "Ga", "Ga", "O", "O", "O", "O", "O", "O", "Ga", "Ga", "Ga", "Ga", "O", "O", "O", "O", "O", "O", "Ga", "Ga", "Ga", "Ga", "O", "O", "O", "O", "O", "O", "Ga", "Ga", "Ga", "Ga", "O", "O", "O", "O", "O", "O", "Ga", "Ga", "Ga", "Ga", "O", "O", "O", "O", "O", "O", "Ga", "Ga", "Ga", "Ga", "O", "O", "O", "O", "O", "O", "Ga", "Ga", "Ga", "Ga", "O", "O", "O", "O", "O", "O", "Ga", "Ga", "Ga", "Ga", "O", "O", "O", "O", "O", "Ga", "O", "Ga", "Ga", "Ga", "O", "O", "O", "O", "O", "B", "O", "B", "Y", "Y", "O", "B", "B", "B", "B", "B", "B", "B", "B", "B", "B", "B", "B", "B", "B", "B", "B", "B", "B", "B", "B", "B", "Y", "Y", "B", "B", "B", "B", "B", "B", "B", "B", "B", "B", "B", "B", "B", "B", "B", "B", "B", "B", "B", "B", "B", "B", "B", "B", "Y", "Y", "B", "B", "B", "B", "B", "B"], "cartesian_positions_angstrom": [[3.364, 1.832, -13.909], [0.87, 6.137, -13.898], [1.648, 1.829, -13.908], [4.145, 6.136, -13.895], [4.132, 0.454, -13.259], [1.644, 4.766, -13.255], [0.88, 0.452, -13.259], [3.371, 4.764, -13.255], [3.425, 7.564, -13.164], [0.93, 3.249, -13.165], [4.085, 3.25, -13.165], [1.59, 7.564, -13.162], [0.948, 6.121, -12.217], [3.439, 1.808, -12.226], [1.573, 1.808, -12.225], [4.065, 6.121, -12.215], [2.51, 6.93, -11.754], [0.018, 2.612, -11.757], [2.481, 4.163, -10.939], [-0.012, 8.483, -10.941], [2.49, 7.2, -9.661], [4.982, 2.883, -9.662], [1.619, 5.631, -9.086], [4.11, 1.314, -9.087], [1.577, 0.09, -9.063], [4.069, 4.406, -9.063], [1.776, 2.878, -9.047], [4.268, 7.195, -9.047], [2.49, 4.322, -7.937], [-0.002, 0.005, -7.937], [2.492, 1.435, -7.818], [0.001, 5.751, -7.818], [3.248, 2.947, -6.761], [3.421, 0.03, -6.76], [0.756, 7.264, -6.761], [0.929, 4.346, -6.761], [3.299, 5.652, -6.755], [0.806, 1.336, -6.755], [-0.002, 2.877, -5.921], [2.491, 7.193, -5.921], [4.986, -0.001, -5.241], [2.493, 4.316, -5.24], [1.74, 8.5, -4.494], [4.229, 1.571, -4.494], [1.509, 2.876, -4.495], [4.231, 4.183, -4.494], [1.737, 5.888, -4.494], [4.001, 7.193, -4.495], [2.492, 1.439, -3.657], [0.0, 5.755, -3.657], [0.0, 2.878, -3.064], [2.492, 7.194, -3.064], [0.757, 4.445, -2.24], [3.249, 2.75, -2.24], [0.979, 1.439, -2.24], [3.249, 0.128, -2.24], [0.757, 7.066, -2.24], [3.471, 5.755, -2.24], [2.492, 4.316, -1.417], [0.0, 0.0, -1.417], [2.492, 1.439, -0.823], [0.0, 5.755, -0.823], [4.228, 1.311, 0.0], [1.736, 3.006, 0.0], [4.005, 4.316, 0.0], [1.736, 5.627, 0.0], [4.228, 7.322, 0.0], [1.513, 8.633, 0.0], [0.0, 2.878, 0.823], [2.492, 7.194, 0.823], [2.492, 4.316, 1.417], [4.984, 8.633, 1.417], [3.249, 5.884, 2.24], [0.757, 4.188, 2.24], [3.471, 2.878, 2.24], [0.757, 1.567, 2.24], [3.249, 8.505, 2.24], [0.979, 7.194, 2.24], [0.0, 5.755, 3.064], [2.492, 1.439, 3.064], [0.0, 2.878, 3.657], [2.492, 7.194, 3.657], [1.721, 2.763, 4.544], [4.246, 4.436, 4.535], [1.53, 5.752, 4.548], [4.219, 7.056, 4.532], [1.724, 0.122, 4.528], [4.003, 1.458, 4.511], [2.516, 4.314, 5.321], [4.962, 8.64, 5.292], [0.016, 5.737, 5.877], [2.473, 1.454, 5.88], [3.481, 0.058, 6.723], [0.773, 7.293, 6.788], [3.27, 5.582, 6.8], [3.21, 2.987, 6.802], [0.772, 1.324, 6.806], [0.931, 4.314, 6.882], [2.532, 7.223, 7.441], [4.934, 2.835, 7.618], [0.047, 0.074, 8.162], [2.444, 4.211, 8.185], [3.967, 7.252, 8.79], [4.22, 4.067, 9.051], [1.762, 5.805, 9.108], [1.682, 8.479, 9.117], [4.292, 1.588, 9.098], [4.915, 5.755, 9.22], [1.579, 2.858, 9.248], [2.599, 1.351, 9.958], [2.558, 7.168, 10.368], [0.072, 2.961, 10.599], [3.987, 5.867, 10.896], [3.403, 8.631, 11.107], [3.296, 2.621, 11.57], [1.082, 1.68, 11.645], [1.252, 6.755, 11.716], [0.128, 5.823, 11.828], [0.606, 4.438, 11.82], [2.263, 2.06, 12.443], [4.788, 0.07, 12.796], [2.585, 4.811, 12.867], [4.398, 6.283, 13.052], [2.408, 0.968, 13.873], [2.205, 2.633, 14.066], [4.711, 6.158, 14.456], [3.827, 1.797, 14.824], [0.676, 1.802, 14.858], [1.428, 6.102, 15.176], [1.406, 0.318, 15.169], [3.069, 6.116, 15.292], [3.118, 3.318, 15.328], [0.592, 7.543, 15.383], [0.59, 4.74, 15.349], [3.138, 0.316, 15.249], [3.916, 4.754, 15.401], [1.382, 3.292, 15.373], [3.938, 7.535, 15.444], [3.186, 1.51, 16.592], [0.669, 5.799, 16.804], [1.378, 1.499, 16.573], [3.877, 5.801, 16.843], [2.284, 2.953, 16.818], [4.78, 7.255, 16.916], [2.277, 7.717, 17.47], [4.773, 3.421, 17.536], [3.931, 1.078, 18.102], [1.435, 5.338, 18.218], [0.636, 1.07, 18.089], [3.118, 5.355, 18.254], [4.772, 8.201, 18.281], [2.284, 3.836, 18.262], [1.459, 0.466, 19.511], [3.966, 4.785, 19.633], [3.102, 0.462, 19.511], [0.596, 4.79, 19.622], [3.921, 1.933, 19.71], [1.443, 6.255, 19.729], [0.634, 7.658, 19.708], [3.118, 3.342, 19.718], [0.633, 1.936, 19.696], [3.13, 6.254, 19.761], [3.938, 7.658, 19.719], [1.438, 3.343, 19.711], [0.661, 0.09, 21.077], [3.148, 4.391, 21.126], [3.894, 0.097, 21.081], [1.413, 4.383, 21.122], [4.772, 1.543, 21.232], [2.274, 5.852, 21.257], [4.775, 6.285, 21.731], [2.277, 1.966, 21.724], [1.456, 8.296, 22.537], [3.951, 3.979, 22.567], [3.098, 8.296, 22.539], [0.609, 3.971, 22.562], [2.275, 6.711, 22.805], [4.77, 2.391, 22.804]]}, "structure_relaxed_in_r2scan": {"lattice_angstrom": [[4.984, 0.0, 0.0], [0.0, 8.633, 0.0], [2.268, -2.924, 37.607]], "species": ["B", "B", "B", "B", "B", "B", "B", "B", "B", "B", "B", "B", "B", "B", "B", "B", "B", "B", "Y", "Y", "Ga", "Ga", "O", "O", "O", "O", "O", "O", "Ga", "Ga", "Ga", "Ga", "O", "O", "O", "O", "O", "O", "Ga", "Ga", "Ga", "Ga", "O", "O", "O", "O", "O", "O", "Ga", "Ga", "Ga", "Ga", "O", "O", "O", "O", "O", "O", "Ga", "Ga", "Ga", "Ga", "O", "O", "O", "O", "O", "O", "Ga", "Ga", "Ga", "Ga", "O", "O", "O", "O", "O", "O", "Ga", "Ga", "Ga", "Ga", "O", "O", "O", "O", "O", "O", "Ga", "Ga", "Ga", "Ga", "O", "O", "O", "O", "O", "O", "Ga", "Ga", "Ga", "Ga", "O", "O", "O", "O", "O", "Ga", "O", "Ga", "Ga", "Ga", "O", "O", "O", "O", "O", "B", "O", "B", "Y", "Y", "O", "B", "B", "B", "B", "B", "B", "B", "B", "B", "B", "B", "B", "B", "B", "B", "B", "B", "B", "B", "B", "B", "Y", "Y", "B", "B", "B", "B", "B", "B", "B", "B", "B", "B", "B", "B", "B", "B", "B", "B", "B", "B", "B", "B", "B", "B", "B", "B", "Y", "Y", "B", "B", "B", "B", "B", "B"], "cartesian_positions_angstrom": [[3.354, 1.779, -13.912], [0.855, 6.092, -13.874], [1.649, 1.772, -13.909], [4.14, 6.086, -13.876], [4.125, 0.385, -13.271], [1.637, 4.697, -13.272], [0.88, 0.387, -13.27], [3.368, 4.698, -13.267], [3.41, 7.498, -13.17], [0.918, 3.184, -13.197], [4.088, 3.176, -13.189], [1.595, 7.49, -13.164], [0.969, 6.055, -12.211], [3.457, 1.75, -12.238], [1.557, 1.748, -12.23], [4.045, 6.053, -12.205], [2.508, 6.871, -11.729], [0.017, 2.552, -11.749], [2.481, 4.133, -10.974], [-0.016, 8.46, -10.976], [2.494, 7.224, -9.652], [4.987, 2.907, -9.66], [1.623, 5.666, -9.018], [4.115, 1.348, -9.028], [1.587, 0.106, -8.994], [4.079, 4.419, -8.997], [1.77, 2.891, -8.994], [4.264, 7.209, -8.991], [2.491, 4.339, -7.931], [-0.001, 0.024, -7.932], [2.495, 1.448, -7.824], [0.003, 5.765, -7.824], [3.238, 2.964, -6.71], [3.43, 0.045, -6.713], [0.746, 7.282, -6.707], [0.938, 4.361, -6.711], [3.298, 5.654, -6.702], [0.804, 1.338, -6.702], [-0.001, 2.886, -5.923], [2.491, 7.203, -5.923], [4.985, 0.004, -5.256], [2.492, 4.321, -5.255], [1.733, 8.5, -4.455], [4.234, 1.57, -4.453], [1.51, 2.888, -4.454], [4.224, 4.184, -4.456], [1.742, 5.886, -4.452], [4.002, 7.205, -4.454], [2.492, 1.439, -3.657], [0.0, 5.755, -3.657], [0.0, 2.878, -3.064], [2.492, 7.194, -3.064], [0.757, 4.445, -2.24], [3.249, 2.75, -2.24], [0.979, 1.439, -2.24], [3.249, 0.128, -2.24], [0.757, 7.066, -2.24], [3.471, 5.755, -2.24], [2.492, 4.316, -1.417], [0.0, 0.0, -1.417], [2.492, 1.439, -0.823], [0.0, 5.755, -0.823], [4.228, 1.311, 0.0], [1.736, 3.006, 0.0], [4.005, 4.316, 0.0], [1.736, 5.627, 0.0], [4.228, 7.322, 0.0], [1.513, 8.633, 0.0], [0.0, 2.878, 0.823], [2.492, 7.194, 0.823], [2.492, 4.316, 1.417], [4.984, 8.633, 1.417], [3.249, 5.884, 2.24], [0.757, 4.188, 2.24], [3.471, 2.878, 2.24], [0.757, 1.567, 2.24], [3.249, 8.505, 2.24], [0.979, 7.194, 2.24], [0.0, 5.755, 3.064], [2.492, 1.439, 3.064], [0.0, 2.878, 3.657], [2.492, 7.194, 3.657], [1.729, 2.761, 4.516], [4.237, 4.436, 4.511], [1.52, 5.74, 4.512], [4.224, 7.055, 4.498], [1.719, 0.129, 4.489], [4.004, 1.452, 4.487], [2.508, 4.312, 5.339], [4.966, 8.635, 5.304], [0.008, 5.732, 5.883], [2.474, 1.452, 5.888], [3.468, 0.036, 6.677], [0.779, 7.298, 6.724], [3.252, 5.59, 6.752], [3.219, 2.99, 6.772], [0.763, 1.31, 6.767], [0.941, 4.296, 6.835], [2.516, 7.226, 7.466], [4.946, 2.819, 7.651], [0.04, 0.061, 8.17], [2.444, 4.202, 8.192], [3.988, 7.22, 8.737], [4.21, 4.075, 9.009], [1.748, 5.818, 9.056], [1.704, 8.468, 9.053], [4.258, 1.561, 9.015], [4.907, 5.746, 9.265], [1.537, 2.855, 9.195], [2.612, 1.347, 9.985], [2.534, 7.156, 10.4], [0.082, 2.991, 10.673], [3.937, 5.859, 10.878], [3.437, 8.599, 11.048], [3.332, 2.577, 11.46], [1.131, 1.681, 11.596], [1.172, 6.81, 11.681], [0.072, 5.834, 11.819], [0.615, 4.476, 11.772], [2.314, 2.07, 12.427], [4.791, 0.087, 12.814], [2.457, 4.92, 13.072], [4.374, 6.26, 13.051], [2.464, 1.0, 13.842], [2.236, 2.663, 14.04], [4.7, 6.191, 14.466], [3.832, 1.856, 14.837], [0.677, 1.867, 14.855], [1.427, 6.169, 15.216], [1.411, 0.382, 15.103], [3.087, 6.18, 15.333], [3.118, 3.384, 15.308], [0.587, 7.616, 15.284], [0.602, 4.79, 15.298], [3.154, 0.376, 15.233], [3.922, 4.8, 15.38], [1.394, 3.354, 15.328], [3.952, 7.602, 15.367], [3.181, 1.527, 16.597], [0.662, 5.774, 16.82], [1.393, 1.521, 16.556], [3.9, 5.792, 16.869], [2.287, 2.974, 16.804], [4.803, 7.26, 16.873], [2.287, 7.703, 17.365], [4.778, 3.44, 17.48], [3.941, 1.083, 18.102], [1.434, 5.337, 18.241], [0.639, 1.079, 18.08], [3.121, 5.362, 18.274], [4.791, 8.189, 18.273], [2.291, 3.832, 18.282], [1.462, 0.398, 19.447], [3.97, 4.729, 19.624], [3.106, 0.394, 19.45], [0.595, 4.735, 19.614], [3.908, 1.877, 19.746], [1.441, 6.208, 19.771], [0.628, 7.609, 19.72], [3.113, 3.293, 19.731], [0.656, 1.885, 19.724], [3.147, 6.211, 19.799], [3.958, 7.613, 19.724], [1.454, 3.298, 19.728], [0.672, 0.108, 21.046], [3.149, 4.386, 21.122], [3.891, 0.124, 21.047], [1.411, 4.393, 21.118], [4.785, 1.546, 21.227], [2.285, 5.847, 21.263], [4.775, 6.266, 21.806], [2.283, 1.962, 21.844], [1.46, 8.275, 22.496], [3.952, 3.965, 22.558], [3.101, 8.283, 22.501], [0.604, 3.972, 22.559], [2.288, 6.712, 22.814], [4.785, 2.399, 22.822]]}}], "notes_on_the_results": {"notes": ["in cells 1 and 2 one or more of the contact's atoms have at least four O neighbours, as in their oxide, which the mixed layer's thickness can miss; the barrier is that of this reacted interface", "in cell 2 the two interfaces together hold much more O than the semiconductor's formula gives, as the search could add and remove atoms; a real contact with less O to draw on could have another barrier", "at electron barriers under 0.27 eV the Fermi level is inside r²SCAN's own conduction band, whose electrons may hold the barrier up", "a negative interface energy may mean that the two crystals gain by reacting, or may come from where a free chemical potential was put in its range. The barrier is that of the arrangements found, and another search could give a different one", "the search could add or remove atoms at the chemical potentials given, as if from a reservoir, and the interface energy includes what that gained; had the two crystals been their only source, with pure elements left over, the same cells would give 1.09 J/m², or less if those elements reacted in turn"]}, "run_times": ["structure search with the learned potential PET-MAD, 2 runs (178 to 182 atoms): 1,070 to 1,105 s each on 16 vCPUs (AMD EPYC).", "r²SCAN relaxation in our DFT code, 2 runs (178 to 182 atoms): 356 to 385 s each on 16 vCPUs (AMD EPYC, Intel Xeon).", "r²SCAN single point in our DFT code (182 atoms): 782 s on 16 vCPUs (AMD EPYC).", "r²SCAN single point in our DFT code (178 atoms): 222 s on 16 vCPUs (AMD EPYC)."]}